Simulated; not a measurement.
{"formula": "LaFe4Sb12", "space_group": "Im-3", "property": "the elastic constants, and the bulk, shear and Young's moduli", "method": {"name": "small strains, starting from the crystal as relaxed in MS2", "program": "VASP 6.6.1", "run_in": "MS2", "as_run": ["VASP strained the relaxed crystal, in MS2."], "in_general": "The cell is strained slightly along each independent direction, its atoms are relaxed, and the elastic constants are read from the stresses, in the ground state's own method and magnetic order. The moduli are Hill's means for a dense polycrystal at 0 K. They say how a perfect crystal gives at first, and nothing of when it yields or breaks. Our DFT code, VASP or ABINIT gives the forces and stresses, and our own scripts fit the constants to them. Outside our DFT code they also relax the atoms, and they correct VASP's stress for its cutoff."}, "notes": ["VASP strained the relaxed crystal, in MS2."], "values": {"bulk_modulus_in_GPa": null, "shear_modulus_in_GPa": null, "Young's_modulus_in_GPa": null}, "structure": {"cell": {"a": 9.1}, "sites": [["La", "2a", 0, 0, 0], ["Fe", "8c", 0.25, 0.25, 0.25], ["Sb", "24g", 0, 0.1623, 0.336]], "relaxed_in": "MS2", "starting_structure": "a calculated one from the Materials Project"}, "notes_on_the_results": {"notes": ["Stiffness: no result. A strained cell's calculation didn't finish."]}, "run_times": {"this_calculation": ["The learned potential PET-OMat, finite-difference Hessian to precondition DFT's relaxation, 3 runs: from 9 s (34 atoms) to 12 s (17 atoms) on 4 vCPUs (AMD EPYC), summing to 33 s.", "VASP, MS2 relaxation, 2 runs (34 atoms, 54 k-points, spin-polarised): 5.8 h (8 steps) and 6.3 h (4 steps) on 32 vCPUs (AMD EPYC).", "VASP, MS2 relaxation in a fixed cell for the elastic constants, unfinished (17 atoms, 6×6×6 k-mesh, spin-polarised): 5.0 h on 32 vCPUs (AMD EPYC).", "Together these used 547 vCPU-hours."]}}